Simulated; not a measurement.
{"formula": "AgCuIn2Te4", "space_group": "I-42m", "property": "Seebeck coefficient against doping and temperature", "of": {"carriers": "holes"}, "method": {"name": "Boltzmann equation at a constant relaxation time, on HSE06's bands with spin–orbit coupling, as our own script fitted them to its levels and r²SCAN's", "program": "The DFT code and BoltzTraP2 26.3.1", "known_error": "In our tests on five undoped semimetals at 300 K, it had the wrong sign in two, and missed the measured coefficients by 8 to 79 μV/K, while it gave another, Fe₂VAl, a false gap of about 1 eV. In later tests with the DFT code on ScAs and WSi₂, whose bands overlap by over 1 eV, it had the right signs, and missed their small coefficients by up to 7 μV/K. In our tests on 16 doped crystals with gaps under 1 eV in r²SCAN, it missed 66 measured coefficients by 20 μV/K in the median, and nine in ten by under 70."}, "notes": ["BoltzTraP2 interpolated the bands from 128 k-points that symmetry leaves distinct, and misses further points near the edges by about 2 meV.", "The undoped values hang on the gap, and the coefficient above all on the assumption that electrons and holes have the same relaxation time. At 300 and 600 K they hold only for a perfect crystal, since a real one's defects can outnumber so few carriers. At 300 K the coefficient can be tens of μV/K off, since the sums count no state over 18 kT from the Fermi level.", "Each mass is that of one parabolic band with as many holes and the same conductivity or Seebeck coefficient. Those are of the holes alone, and count the undoped crystal's own among them.", "The values without an axis are for grains of all orientations side by side.", "While one sign of carrier conducts, the coefficient depends on how the relaxation time changes with energy, and not on its length. The second set of values has scattering in proportion to the density of states, which in doped crystals missed measurements by more, nearly always falling short, and sometimes had the wrong sign.", "The highest power factor is sought among the dopings of 10¹⁷ to 10²¹ per cm³ that give the coefficient the carriers' own sign, and leave the Fermi level within 0.5 eV of the gap.", "Doping only moves the Fermi level in the static crystal's bands, which is crude at 10²¹ per cm³. Phonon drag and polarons are left out, and whether the crystal can be so doped or so heated isn't calculated.", "The remaining notes are on the crystal's structure and ground state.", "The ground state's two gaps alone don't show whether spin–orbit coupling has inverted the bands.", "r²SCAN+rVV10 puts Cu's and Ag's filled d levels too high, so such a compound's gap is typically 0.6 to 1.1 eV too narrow, and can close.", "With spin–orbit coupling a gap in r²SCAN+rVV10 is usually too narrow, unless the bands are inverted, so it needn't be nearer the real one than the gap without."], "structure": {"cell": {"a": 6.332, "c": 12.583}, "sites": [["Ag", "2a", 0, 0, 0], ["Cu", "2b", 0, 0, 0.5], ["In", "4d", 0, 0.5, 0.25], ["Te", "8i", 0.2365, 0.2365, 0.3855]], "relaxed_in": "r²SCAN+rVV10", "starting_structure": "a calculated one from the Alexandria database"}, "values": {"net_doping_per_cm3": [1e+18, 1e+19, 1e+20, 1e+21], "seebeck_coefficient_microvolt_per_K": {"300 K": [428, 240, 91, 27], "600 K": [516, 337, 159, 55], "900 K": [45, 378, 211, 82]}, "seebeck_coefficient_with_scattering_by_density_of_states_microvolt_per_K": {"300 K": [337, 167, 54, 6], "600 K": [234, 263, 103, 13], "900 K": [-300, 147, 142, 22]}, "seebeck_coefficient_by_axis_microvolt_per_K": {"a": {"300 K": [428, 241, 91, 27], "600 K": [516, 337, 159, 56], "900 K": [33, 378, 211, 84]}, "c": {"300 K": [428, 239, 90, 26], "600 K": [516, 335, 158, 53], "900 K": [69, 379, 210, 77]}}, "conductivity_over_relaxation_time_1e18_per_ohm_m_s": {"300 K": [0.064, 0.62, 5.8, 44], "600 K": [0.06, 0.58, 5.5, 43], "900 K": [0.15, 0.56, 5.2, 42]}, "conductivity_over_relaxation_time_by_axis_1e18_per_ohm_m_s": {"a": {"300 K": [0.062, 0.61, 5.7, 43], "600 K": [0.058, 0.57, 5.4, 43], "900 K": [0.15, 0.54, 5.1, 41]}, "c": {"300 K": [0.067, 0.66, 6.1, 46], "600 K": [0.062, 0.61, 5.8, 45], "900 K": [0.15, 0.58, 5.4, 43]}}, "undoped_seebeck_coefficient_microvolt_per_K": {"300 K": -609, "600 K": -307, "900 K": -212}, "undoped_seebeck_coefficient_with_scattering_by_density_of_states_microvolt_per_K": {"300 K": -865, "600 K": -430, "900 K": -287}, "undoped_seebeck_coefficient_by_axis_microvolt_per_K": {"a": {"300 K": -615, "600 K": -315, "900 K": -222}, "c": {"300 K": -599, "600 K": -292, "900 K": -192}}, "undoped_conductivity_over_relaxation_time_1e18_per_ohm_m_s": {"300 K": 3.7e-05, "600 K": 0.017, "900 K": 0.17}, "undoped_conductivity_over_relaxation_time_by_axis_1e18_per_ohm_m_s": {"a": {"300 K": 3.7e-05, "600 K": 0.017, "900 K": 0.17}, "c": {"300 K": 3.8e-05, "600 K": 0.017, "900 K": 0.17}}, "undoped_carriers_of_each_sign_per_cm3": {"300 K": 89000000000000.0, "600 K": 5.3e+16, "900 K": 7.2e+17}, "fermi_level_below_the_valence_band_top_eV": {"300 K": [-0.05, 0.01, 0.12, 0.44], "600 K": [-0.18, -0.05, 0.1, 0.43], "900 K": [-0.3, -0.14, 0.06, 0.41]}, "conductivity_mass_in_electron_masses": {"300 K": [0.44, 0.45, 0.48, 0.64], "600 K": [0.48, 0.48, 0.51, 0.65], "900 K": [0.52, 0.52, 0.54, 0.67]}, "seebeck_mass_in_electron_masses": {"300 K": [0.6, 0.63, 0.69, 0.9], "600 K": [0.68, 0.68, 0.72, 0.92], "900 K": [0.73, 0.73, 0.76, 0.95]}, "highest_power_factor_over_relaxation_time_1e10_W_per_m_K2_s": {"300 K": 5.0, "600 K": 14, "900 K": 28}, "doping_at_that_power_factor_per_cm3": {"300 K": 6e+19, "600 K": 2e+20, "900 K": 5e+20}, "seebeck_coefficient_at_that_power_factor_microvolt_per_K": {"300 K": 122, "600 K": 123, "900 K": 109}, "gap_of_these_bands_eV": 0.52}, "ground_state": {"method": "r²SCAN+rVV10", "program": "dft", "energy_above_hull_meV_per_atom": 4, "magnetic_order": "none"}, "notes_on_the_results": {"notes": ["The bands are r²SCAN's, corrected by a fit to HSE06's own levels at 35 k-points. Near the edges the fit misses a point that is left out of it by about 4 meV, on average.", "The bands have a gap of 0.52 eV, against a gap of 0.09 eV in r²SCAN with spin–orbit coupling. HSE06 was made self-consistent on a thin k-mesh, which can widen a narrow gap by about 0.05 eV.", "Within 0.3 eV of their top, the valence bands have maxima at Γ (one valley) and at Γ (one valley, 0.03 eV lower).", "The undoped crystal's own electrons and holes change the coefficient by 10 μV/K or more up to 10¹⁸ per cm³ at 600 K and up to 10¹⁹ at 900 K, and the second set's often at heavier doping and lower temperature too. Those values hang on the gap, and on giving electrons and holes the same relaxation time."]}, "run_times": {"this_property": ["r²SCAN single point, 2 runs (8 atoms): 8 s (36 k-points) and 12 s (147 k-points) on 4 vCPUs (AMD EPYC).", "r²SCAN single point with band energies, 3 runs (8 atoms, 5×5×5 k-mesh): from 10 s (bands at 3 k-points) to 22 s (bands at 61 k-points) on 4 vCPUs (AMD EPYC), summing to 42 s.", "r²SCAN+SOC single point with band energies, 5 runs (8 atoms, 75 k-points): from 13 s (bands at 8 k-points) to 28 s (bands at 67 k-points) on 16 vCPUs (AMD EPYC), summing to 96 s.", "r²SCAN+SOC single point with band energies (8 atoms, 75 k-points, bands at 5 k-points): 27 s on 4 vCPUs (AMD EPYC).", "Gaussian-process model of a hybrid's correction to the bands, 3 runs: 1 s each on 4 vCPUs (AMD EPYC), summing to 3 s.", "HSE06+SOC single point with band energies, 2 runs (8 atoms, 16 k-points, light settings): 2.1 min (bands at 18 k-points) and 2.7 min (bands at 12 k-points) on 16 vCPUs (AMD EPYC).", "BoltzTraP2, band interpolation and Boltzmann transport (8 atoms, 10 bands, 128 irreducible k-points): 7 s on 4 vCPUs (AMD EPYC).", "BoltzTraP2, band interpolation and search for valleys (8 atoms, 10 bands, 128 irreducible k-points): 7 s on 4 vCPUs (AMD EPYC).", "Together these used 1.8 vCPU-hours."]}}